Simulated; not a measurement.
{"formula": "LuAl2", "space_group": "Fd-3m", "property": "relaxed structure and ground state", "method": {"name": "LDA", "program": "dft", "in_general": "The crystal is relaxed with density functional theory in a plane-wave PAW code, using LDA, the local density approximation, with spin. DFT starts from a learned potential's guess (PET-MAD or PET-OMat) where that lies near the starting structure, and from the starting structure too where the guess goes far. A few collinear magnetic orders are tried wherever a moment survives, and the relaxation keeps the starting symmetry unless such an order lowers it. All this is at 0 K, for perfectly ordered crystals, without zero-point energy, spin–orbit coupling, a Hubbard U or long-range dispersion forces.", "caveats": ["Its PAW files were made for PBE, and in tests two programs' LDA formation energies typically differed by 0.01 eV per atom, and by 0.02 in oxides."]}, "structure": {"origin_choice": 2, "cell": {"a": 7.59}, "sites": [["Lu", "8a", 0.125, 0.125, 0.125], ["Al", "16d", 0.5, 0.5, 0.5]], "relaxed_in": "LDA", "starting_structure": "a calculated one from the Materials Project", "before_relaxation": {"space_group": "Fd-3m", "origin_choice": 2, "cell": {"a": 7.712}, "sites": [["Lu", "8a", 0.125, 0.125, 0.125], ["Al", "16d", 0.5, 0.5, 0.5]]}}, "values": {"volume_Å3_per_atom": 18.22, "density_g_per_cm3": 6.95, "formation_energy_eV_per_atom": -0.503, "band_gap_eV": 0.0, "magnetic_order": "none"}, "notes_on_the_results": {"notes": ["Relaxed LuAl₂: space group Fd-3m, 6 atoms in the primitive cell, 18.22 Å³ per atom, 6.95 g/cm³", "Neighbours: Lu has 12 Al at 3.15 Å and 4 Lu at 3.29 Å. Al has 6 Al at 2.68 Å and 6 Lu at 3.15 Å [icosahedron].", "Formation energy: −0.503 eV per atom, from hcp Lu (space group P6_3/mmc) and fcc Al (space group Fm-3m).", "Magnetism: no moments. No lower state came from starting with parallel or opposed spins.", "Band gap (LDA): none, so it is a metal. The density of states at the Fermi level, averaged over about 0.1 eV, is 0.66 per eV per atom."]}, "run_times": {"this_calculation": ["LDA single point, 12 runs: from 4 s (6 atoms, 7×7×7 k-mesh, spin-polarised, light settings) to 13 s (12 atoms, 216 k-points, spin-polarised, light settings) on 4 vCPUs, summing to 83 s.", "LDA relaxation (6 atoms, 7×7×7 k-mesh, 4 steps): 7 s on 4 vCPUs (AMD EPYC).", "LDA single point with band energies (6 atoms, 432 k-points, bands at 72 k-points): 5 s on 4 vCPUs (AMD EPYC).", "Together these used 6.3 vCPU-minutes."]}}